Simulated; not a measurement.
{"formula": "La2InAl", "space_group": "Imm2", "property": "orbital make-up of the electronic states", "method": {"name": "r²SCAN, with Löwdin's projections of the states", "program": "our DFT code", "known_error": "In our tests on 61 crystals, our DFT code and VASP agreed within 0.05 eV on a centre and 1 point on a share nine times in ten, but another choice of orbitals often changes a share by 10 to 60% of itself, and typically moves a centre by 0.1 eV, or by 0.3 for an early metal's d and 0.7 for a metal's p."}, "notes": ["Our DFT code projects the states on free atoms' orbitals, made orthogonal by Löwdin's method, and our own script averages over energy, so counts and shares are approximate.", "A shell's centre is the mean energy of the middle 80% of its filled states, over all its element's atoms, and its marks are the means around their 10% and 90% points. Its count includes its share of the bonds, so a formally empty shell has one too.", "Energies are from the Fermi level, and states are counted down to −12 eV, or −17 for La 5d, In 5s, In 5p and Al 3p. A shell may have gaps between its marks, so its centre is a mean and needn't be a level. Weight in a distant band can pull a mark far out, and the centre too.", "Densities of states are of both spins, and are converged to about 5%, except beside narrow peaks and in dips. Those at the Fermi level are averaged over about 0.1 eV, so beside a steep edge they take in its tail.", "The rest of the states lies in shells that aren't named, such as most elements' outer s, or in no orbital, as between the atoms. Most metals' empty p shells aren't projected on, so their neighbours' counts and shares take in part of that weight.", "The d shell of La is wide enough to take in part of the neighbours' states, so its weight in the filled states and at the Fermi level can be too high.", "The f shell of La is empty in the free atom, so its count is mixed in from other states, and its weight in the filled states and at the Fermi level depends much on the projection.", "These states are calculated without spin–orbit coupling, which would split In 5p."], "values": {"filled_shells": {"La 5d": {"electrons_per_atom": 2.3, "centre_eV": -1.44, "lower_mark_eV": -4.8, "upper_mark_eV": -0.3}, "La 4f": {"electrons_per_atom": 0.1, "centre_eV": -0.93, "lower_mark_eV": -3.1, "upper_mark_eV": -0.2}, "In 5s": {"electrons_per_atom": 1.1, "centre_eV": -5.5, "lower_mark_eV": -6.9, "upper_mark_eV": -2.8}, "In 5p": {"electrons_per_atom": 2.1, "centre_eV": -1.74, "lower_mark_eV": -4.7, "upper_mark_eV": -0.4}, "Al 3p": {"electrons_per_atom": 2.0, "centre_eV": -1.64, "lower_mark_eV": -5.1, "upper_mark_eV": -0.4}}, "states_at_the_fermi_level_per_eV_per_atom": 0.42, "mean_states_per_eV_per_atom_in_ranges_from_the_fermi_level": {"−1.5 to 0 eV": 0.92, "−0.3 to 0 eV": 0.55, "0 to 0.3 eV": 0.4, "0 to 1.5 eV": 0.88}, "shares_at_the_fermi_level_percent": {"La 5d": 56, "Al 3p": 15, "In 5p": 13, "La 4f": 8, "In 5s": 1, "the rest": 7}, "states_at_the_fermi_level_per_eV_per_atom_of_its_element": {"La 5d": 0.47, "La 4f": 0.067, "In 5s": 0.025, "In 5p": 0.22, "Al 3p": 0.25}}, "structure": {"cell": {"a": 4.214, "b": 5.067, "c": 10.743}, "sites": [["La", "2a", 0, 0, 0], ["La", "2b", 0, 0.5, 0.222], ["In", "2a", 0, 0, 0.4451], ["Al", "2b", 0, 0.5, 0.7745]], "relaxed_in": "r²SCAN", "starting_structure": "a calculated one from the Alexandria database"}, "ground_state": {"method": "r²SCAN", "program": "our DFT code", "energy_above_hull_meV_per_atom": 32, "magnetic_order": "none"}, "notes_on_the_results": {"notes": ["Within 1.5 eV of the Fermi level the density of states, per eV and atom and averaged over about 0.1 eV, is highest (2.10) at the upper end of that range. Within 1.5 eV of the Fermi level it is lowest (0.38) at +0.25 eV."]}, "run_times": {"this_property": ["Our DFT code, r²SCAN single point with density of states (4 atoms, 9×9×9 k-mesh, 17×17×17 k-mesh for the density of states): 35 s on 16 vCPUs (Intel Xeon)."]}}